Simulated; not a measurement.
{"formula": "Zn", "space_group": "P6_3/mmc", "property": "the optical frequencies, with the atoms that move in each", "method": {"name": "lattice dynamics at Γ, starting from the crystal as relaxed in r²SCAN+D4", "program": "our DFT code", "run_in": "r²SCAN+D4", "as_run": ["Our DFT code calculated the vibrations at Γ from displacements in r²SCAN+D4, for the relaxed crystal."], "in_general": "The harmonic frequencies at the zone centre of the primitive cell are calculated in the ground state's own method and magnetic order, for a metal or an insulator. They leave out the longitudinal shift, anharmonicity and the rest of the zone, so they can't show that a crystal is stable. Against 15 or more crystals' measurements, r²SCAN's and HSE06's highest frequency was typically 2 or 3% off, more if soft. Our DFT code gives the force constants, or VASP the forces on displaced atoms, from which our own scripts take them. The scripts impose the crystal's symmetry and the acoustic sum rule, and find the modes."}, "notes": ["Our DFT code calculated the vibrations at Γ from displacements in r²SCAN+D4, for the relaxed crystal."], "structure": {"cell": {"a": 2.617, "c": 4.759}, "sites": [["Zn", "2c", "1/3", "2/3", 0.25]], "relaxed_in": "r²SCAN+D4", "starting_structure": "a measured one from the Crystallography Open Database"}, "values": {"lowest_optical_vibration_at_Γ_in_cm⁻¹": 83, "highest_vibration_at_Γ_without_the_longitudinal_shift_in_cm⁻¹": 161}, "notes_on_the_results": {"notes": ["Optical vibrations at Γ in cm⁻¹: 83 (×2), 161.", "The root mean square of all the frequencies at Γ, with the three acoustic ones as zero, is 82 cm⁻¹."]}, "run_times": {"this_calculation": ["Our DFT code, r²SCAN+D4 finite-difference Γ-point phonons with their ground state (2 atoms, 8,750 k-points): 11 s on 16 vCPUs (AMD EPYC)."]}}